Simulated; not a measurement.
{"formula": "Sc2NH2", "space_group": "P-3m1", "property": "electric field gradients and quadrupole couplings", "method": {"name": "r²SCAN", "program": "dft", "known_error": "In our tests on 74 crystals, 83 quadrupole couplings of various elements lay typically 10% from the measured ones, and within 25% four times in five, though small ones can be far off."}, "notes": ["The gradients are for atoms at rest. Vzz is the tensor's principal value of largest size. A coupling is the size of eQVzz/h, for the isotope's tabulated quadrupole moment Q (Stone, IAEA, INDC(NDS)-0833, 2021).", "Our tests had no ²H, and no ¹⁴N in a molecule. Where water or a CH₃, NH₃ or NH₄ group turns, a measured coupling is an average, and can be far smaller."], "caution": "Some of these results are doubtful; see the notes after them.", "structure": {"cell": {"a": 3.252, "c": 5.357}, "sites": [["Sc", "2d", "1/3", "2/3", 0.2314], ["N", "1a", 0, 0, 0], ["H", "2d", "1/3", "2/3", 0.6145]], "relaxed_in": "r²SCAN", "starting_structure": "a calculated one, made by putting other elements into a structure from the Materials Project or the Crystallography Open Database and relaxing it with the learned potential PET-OMat"}, "values": {"sites": {"Sc": {"Vzz_1e21_V_per_m2": 0.3, "asymmetry": 0.0, "Vzz_axis": "along c (towards a neighbouring H)", "isotope": "45Sc", "quadrupole_coupling_size_MHz": 1.59, "highest_NQR_line_MHz": 0.34}, "N": {"Vzz_1e21_V_per_m2": -0.05, "asymmetry": 0.0, "isotope": "14N", "quadrupole_coupling_size_MHz": 0.026, "highest_NQR_line_MHz": 0.02}, "H": {"Vzz_1e21_V_per_m2": 0.11, "asymmetry": 0.0, "isotope": "2H", "quadrupole_coupling_size_MHz": 0.0074, "highest_NQR_line_MHz": 0.0055}}}, "ground_state": {"method": "r²SCAN", "program": "dft", "energy_above_hull_meV_per_atom": 5, "magnetic_order": "none"}, "notes_on_the_results": {"notes": ["At N and H, a coarser mesh of k-points may change the gradient by up to a quarter, or by 0.04 × 10²¹ V/m² where it is small."]}, "run_times": {"this_property": ["r²SCAN single point with electric field gradients (5 atoms, 9,375 k-points): 3 s on 16 vCPUs (AMD EPYC).", "r²SCAN single point with electric field gradients (5 atoms, 4,500 k-points): 5 s on 4 vCPUs (AMD EPYC).", "Together these used 68 vCPU-seconds."]}}